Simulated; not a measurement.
{"formula": "RbScO2", "space_group": "P6_3/mmc", "property": "band gap", "method": {"name": "HSE06, without phonons or spin–orbit coupling, but for the values that name the coupling", "program": "dft"}, "structure": {"cell": {"a": 3.249, "c": 12.786}, "sites": [["Rb", "2c", "1/3", "2/3", 0.25], ["Sc", "2a", 0, 0, 0], ["O", "4f", "1/3", "2/3", 0.584]], "relaxed_in": "r²SCAN", "starting_structure": "a measured one from the Crystallography Open Database"}, "values": {"band_gap_eV": 5.09, "gap_type": "indirect", "valence_top_at": "Γ", "conduction_bottom_at": "M", "least_direct_gap_eV": 5.57, "least_direct_gap_at": "M", "band_gap_with_spin_orbit_eV": 5.08}, "ground_state": {"method": "r²SCAN", "program": "dft", "energy_above_hull_meV_per_atom": 0, "band_gap_eV": 4.01, "magnetic_order": "none"}, "notes_on_the_results": {"notes": ["The gap with spin–orbit coupling is HSE06's, less the 0.01 eV that the coupling takes from the gap in r²SCAN on this structure."], "on_the_method": {"known_error": "In our tests on crystals other than halides to which it gave 4 to 6 eV, HSE06 missed 14 measured band gaps by 0.4 eV on average, nearly always too narrow, and 28 edges of absorption by as much, either way."}}, "run_times": {"this_property": ["HSE06 single point with band energies (8 atoms, 72 k-points, bands at 1 k-point): 6 s on 16 vCPUs (AMD EPYC).", "r²SCAN+SOC single point with band energies (8 atoms, 98 k-points, with a search for the band edges over many further k-points): 9 s on 16 vCPUs (AMD EPYC).", "Together these used 4.0 vCPU-minutes.", "Of these, the runs added for a study of the band edges with spin–orbit coupling (methods run: r²SCAN+SOC) used 2.4 vCPU-minutes.", "A calculation may also rest on runs that weren't added for it."]}}